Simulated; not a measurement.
{"subject": "A step of wet etching: the Si–O bond of Si(OH)₃–OGe(OH)₃, attacked in water by water, with 3 further water molecules", "context": "The cluster is a free molecule that stands for one site of SiGe's oxide, with no lattice to hold it. The etchant is met in rinses and every aqueous bath. Clusters and etchants are crossed systematically, so this needn't be a workable etch, and one step's rate isn't a film's etch rate.", "cluster_smiles": "[OH][Ge]([OH])([OH])[O:2][Si:1](O)(O)O", "etchant_smiles": "[OH2:3]", "numbered_atoms": "1 is the centre, 2 leaves it, and 3 or an atom like it attacks. Protons on N, O, S and halogens are free to move, so the names are of the starting forms.", "total_charge": 0, "method": {"search": "A learned potential (OrbMol-v2), with a correction for the solvent that we fitted to DFT, searched at random for the complexes, intermediates and saddles, with protons passing directly or by way of the other molecules. It kept only paths on which the named etchant breaks the named bond, though a water may bind the centre too, and which leave the cluster's other bonds whole. So an attack by another of the molecules, on another bond or on a capping group may be faster. Most of that search ran on a quicker network that we taught to copy the potential, which then refined the lowest. All structures are closed shells, so no path by way of radicals, or of the solid's own electrons and holes, was searched.", "structures_and_vibrations": "B3LYP-D4 in PySCF, in a C-PCM continuum of water with SMD's radii (but at least 2 Å for metals), then converged the lowest candidates, followed each saddle downhill to both its ends by relaxations in short steps, and gave the vibrations, by differences of its forces. Its basis is def2-SVP on H to F, and def2-TZVP on heavier atoms without the main groups' f functions, with diffuse functions on N, chalcogens and halogens. Every structure, vibration and energy here is from DFT or beyond. ", "energies": "Final energies are single points by PySCF, in the def2-TZVPD basis with density fitting, in SMD's continuum of water at 25 °C, with SMD18's radii for Br and I and at least 2 Å for each metal. Elements past Kr have def2's scalar-relativistic core potentials, and there is no other relativity, no spin–orbit coupling and no counterpoise correction. The second continuum is C-PCM, with 1.2 times the van der Waals radii (1.32 Å for H, and at least 2.4 Å for metals) and no surface tensions. The values in a vacuum are on the same structures. There most ions with two or more negative charges don't bind their last electrons, which only the basis holds in. CCSD(T) is a composite estimate of its basis limit in a vacuum, with ωB97M-V's solvation energy added: Hartree–Fock in quadruple zeta, MP2's correlation extrapolated from triple and quadruple zeta (both by PySCF), and Psi4's DLPNO-CCSD(T) less its local MP2 in triple zeta, with its normal cut-offs, but for a tight one on pairs and looser ones on triples. The bases are jun-cc-pV(n+d)Z for H, B to F and Al to Cl, cc-pwCVnZ for the d block, and aug-cc-pwCVnZ less its highest diffuse shell for the heavier p block, with core potentials from Cu on. The d block's outer cores and the heavier p block's d shells are correlated, and other cores are frozen. On 14 small reactions of ours, the local approximation was 0.014 eV (0.6% of their mean size) from canonical CCSD(T) on average, and at most 0.04 eV (3%), and bound every complex a little too weakly.", "charges_and_bond_orders": "Charges, Wiberg's bond orders (both in intrinsic atomic orbitals) and frontier levels are ωB97M-V's in SMD. Atoms are numbered by their lines in that point's own structure, and angles are in degrees.", "free_energies": "A free energy adds to each method's energy the zero-point and thermal terms of a rigid rotor and harmonic oscillator, with Grimme's free-rotor entropy for soft modes, at 1 mol/L. Each state is the lowest arrangement that was found for it, with no symmetry number or entropy of conformers, so values are for one bond. Changes of conformer and of hydrogen bonds, the moves of protons away from an intermediate's centre or within the reactants' and products' complexes, and a metal's uptake of water are all taken to be fast.", "barriers_and_rates": "The barrier is the largest rise in free energy along the path, from the separate reactants, their complex, or any intermediate that is reached before that rise's top. B3LYP-D4, with estimated thermal terms, judges which minima off the path are so reached. But where such a minimum seemed deep enough to raise the barrier, and its way in lay within about 30 kJ/mol of that top, ωB97M-V at 25 °C settles it for all methods. Every method's barrier is along the path that is lowest by ωB97M-V, which needn't be its own lowest. Rates are Eyring's, with no tunnelling or recrossing. The continuum is that of pure water at 25 °C at every temperature, which is a rough stand-in for a hot or concentrated bath, and its own entropy is counted in the energy. Bringing molecules together costs a gas's entropy here, so a barrier from the separate reactants probably grows too fast with temperature, by roughly 15 kJ/mol in 100 K, and these rates give no reliable activation energy."}, "known_errors": "These calculations missed their check against measurements, in every method. On 31 measured rates of molecules in water, ωB97M-V's barriers are 13 kJ/mol (17%) off on average, which is over a hundredfold in rate. It orders 49 of 53 clearly different pairs of molecules' rates rightly, but its differences are about as far off as the measured ones are large. Against 19 etch rates of Si, Ge and their compounds, each taken as one site's barrier, it's 27 kJ/mol (30%) off, and orders only 16 of 21 clear pairs rightly, so it doesn't predict selectivities. Its 22 activation energies are 30 kJ/mol (51%) too low on average. No molecule tested an oxidation, fluoride's attack on Si, or any bond of Si or Ge but Si–O, and nothing tested HfO₂, ZrO₂, a low-k film or any III–V compound but AlN. For Si–O bonds, ωB97M-V's barriers are 13 kJ/mol (19%) too high on average for four methylsiloxanes with H₃O⁺ and OH⁻, but 30 (30%) too low against six etch rates of silica. In our own tests, three new searches in place of the one, with an earlier and less thorough way of following them up, moved 102 barriers by 4 kJ/mol (6%) on average, 13 of them by over 10, and by at most 26. Converging and vibrating the structures again in a triple-zeta basis on every atom moved 21 smaller cases' barriers by 1.2 kJ/mol (1.4%) on average, and by at most 4. The forces leave out the grid's response. Adding it, on a finer grid, moved 34 structures' free energies by 0.3 kJ/mol on average (0.4% of a typical barrier), and by at most 3.", "separate_reactants": {"about": "The zero of every level is the cluster alone at 1 mol/L, and the etchant together with its waters at 13.8 mol/L, which is pure water's 55.3 shared among such clusters, each in the continuum.", "cluster": {"centre": "Si2", "centre's_charge": 1.96, "centre's_neighbours": [{"atoms": "Si2–O5", "group": "O(Ge), which leaves", "length_ang": 1.628, "bond_order": 0.73, "charge": -0.99, "hydrogen_bonds_accepted": 0}, {"atoms": "Si2–O1", "group": "OH", "length_ang": 1.63, "bond_order": 0.76, "charge": -0.91, "hydrogen_bonds_accepted": 0, "angle_from_the_leaving_atom": 112}, {"atoms": "Si2–O3", "group": "OH", "length_ang": 1.63, "bond_order": 0.76, "charge": -0.91, "hydrogen_bonds_accepted": 0, "angle_from_the_leaving_atom": 112}, {"atoms": "Si2–O4", "group": "OH", "length_ang": 1.644, "bond_order": 0.72, "charge": -0.9, "hydrogen_bonds_accepted": 1, "angle_from_the_leaving_atom": 104}], "highest_filled_eV": -11.468, "lowest_empty_eV": 0.37}, "etchant_with_its_waters": {"molecules": "4 H₂O", "highest_filled_eV": -11.552}}, "mechanism": "associative: the centre takes a new group, and the bond breaks afterwards", "lowest_path_found": [{"point": "the reactants' complex", "molecules": "GeSiH₆O₇ + 4 H₂O", "free_energy_at_25_C_kJ_per_mol": {"ωB97M-V": 1.6, "PBE0-D3(BJ)": -3.8, "r²SCAN-D4": -5.2, "LC-ωPBE-D3(BJ)": 3.6, "ωB97M-V in C-PCM": 5.9}, "energy_without_thermal_terms_by_ωB97M-V_kJ_per_mol": -60.9, "centre": "Si6", "centre's_charge": 1.94, "centre's_neighbours": [{"atoms": "Si6–O5", "group": "O(Ge), which leaves", "length_ang": 1.636, "bond_order": 0.72, "charge": -0.99, "hydrogen_bonds_accepted": 0}, {"atoms": "Si6–O7", "group": "OH", "length_ang": 1.634, "bond_order": 0.76, "charge": -0.94, "hydrogen_bonds_accepted": 0, "angle_from_the_leaving_atom": 110}, {"atoms": "Si6–O8", "group": "OH", "length_ang": 1.631, "bond_order": 0.76, "charge": -0.94, "hydrogen_bonds_accepted": 0, "angle_from_the_leaving_atom": 112}, {"atoms": "Si6–O9", "group": "OH", "length_ang": 1.637, "bond_order": 0.74, "charge": -0.92, "hydrogen_bonds_accepted": 0, "angle_from_the_leaving_atom": 110}]}, {"point": "saddle 1", "what": "Between the two ends of its descents, Si6–O10 forms.", "unstable_mode_per_cm": "145i", "that_mode_mostly_changes": ["Si6–O10"], "free_energy_at_25_C_kJ_per_mol": {"ωB97M-V": 48.5, "PBE0-D3(BJ)": 52.1, "r²SCAN-D4": 47.1, "LC-ωPBE-D3(BJ)": 53.4, "ωB97M-V in C-PCM": 49.6}, "energy_without_thermal_terms_by_ωB97M-V_kJ_per_mol": -11.2, "note": "By ωB97M-V, with the thermal terms, it lies under a neighbouring minimum, and so is no barrier from that side.", "centre": "Si6", "centre's_charge": 1.9, "centre's_neighbours": [{"atoms": "Si6–O5", "group": "O(Ge), which leaves", "length_ang": 1.635, "bond_order": 0.71, "charge": -0.98, "hydrogen_bonds_accepted": 0}, {"atoms": "Si6–O7", "group": "OH", "length_ang": 1.655, "bond_order": 0.73, "charge": -0.91, "hydrogen_bonds_accepted": 0, "angle_from_the_leaving_atom": 119}, {"atoms": "Si6–O8", "group": "OH", "length_ang": 1.653, "bond_order": 0.74, "charge": -0.91, "hydrogen_bonds_accepted": 0, "angle_from_the_leaving_atom": 115}, {"atoms": "Si6–O9", "group": "OH", "length_ang": 1.702, "bond_order": 0.64, "charge": -0.9, "hydrogen_bonds_accepted": 1, "angle_from_the_leaving_atom": 97}, {"atoms": "Si6–O10", "group": "OH₂", "length_ang": 2.261, "bond_order": 0.22, "charge": -0.75, "hydrogen_bonds_accepted": 0, "angle_from_the_leaving_atom": 84}]}, {"point": "intermediate 1", "what": "an adduct", "molecules": "GeSiH₈O₈ + 3 H₂O", "free_energy_at_25_C_kJ_per_mol": {"ωB97M-V": 51.1, "PBE0-D3(BJ)": 53.2, "r²SCAN-D4": 47.9, "LC-ωPBE-D3(BJ)": 53.8, "ωB97M-V in C-PCM": 53.4}, "energy_without_thermal_terms_by_ωB97M-V_kJ_per_mol": -14.9, "centre": "Si6", "centre's_charge": 1.88, "centre's_neighbours": [{"atoms": "Si6–O5", "group": "O(Ge), which leaves", "length_ang": 1.651, "bond_order": 0.68, "charge": -0.98, "hydrogen_bonds_accepted": 0}, {"atoms": "Si6–O7", "group": "OH", "length_ang": 1.668, "bond_order": 0.71, "charge": -0.92, "hydrogen_bonds_accepted": 0, "angle_from_the_leaving_atom": 120}, {"atoms": "Si6–O8", "group": "OH", "length_ang": 1.665, "bond_order": 0.72, "charge": -0.92, "hydrogen_bonds_accepted": 0, "angle_from_the_leaving_atom": 116}, {"atoms": "Si6–O9", "group": "OH", "length_ang": 1.733, "bond_order": 0.6, "charge": -0.9, "hydrogen_bonds_accepted": 1, "angle_from_the_leaving_atom": 93}, {"atoms": "Si6–O10", "group": "OH₂", "length_ang": 2.004, "bond_order": 0.33, "charge": -0.71, "hydrogen_bonds_accepted": 0, "angle_from_the_leaving_atom": 88}]}, {"point": "saddle 2", "what": "Between the two ends of its descents, H21 moves from O10 to O13 and H22 moves from O11 to O10.", "unstable_mode_per_cm": "590i", "that_mode_mostly_changes": ["O13–H21", "O10–H21"], "free_energy_at_25_C_kJ_per_mol": {"ωB97M-V": 79.6, "PBE0-D3(BJ)": 71.3, "r²SCAN-D4": 60.7, "LC-ωPBE-D3(BJ)": 76.7, "ωB97M-V in C-PCM": 85.9}, "energy_without_thermal_terms_by_ωB97M-V_kJ_per_mol": 13.6, "centre": "Si6", "centre's_charge": 1.86, "centre's_neighbours": [{"atoms": "Si6–O5", "group": "O(Ge), which leaves", "length_ang": 1.691, "bond_order": 0.64, "charge": -0.98, "hydrogen_bonds_accepted": 0}, {"atoms": "Si6–O7", "group": "OH", "length_ang": 1.774, "bond_order": 0.56, "charge": -0.91, "hydrogen_bonds_accepted": 1, "angle_from_the_leaving_atom": 91}, {"atoms": "Si6–O8", "group": "OH", "length_ang": 1.684, "bond_order": 0.7, "charge": -0.92, "hydrogen_bonds_accepted": 0, "angle_from_the_leaving_atom": 117}, {"atoms": "Si6–O9", "group": "OH", "length_ang": 1.7, "bond_order": 0.65, "charge": -0.89, "hydrogen_bonds_accepted": 1, "angle_from_the_leaving_atom": 120}, {"atoms": "Si6–O11", "group": "OH", "length_ang": 1.796, "bond_order": 0.52, "charge": -0.87, "hydrogen_bonds_accepted": 1, "angle_from_the_leaving_atom": 90}], "other_changing_bonds": [{"atoms": "O10–H21", "length_ang": 1.187, "bond_order": 0.44}, {"atoms": "O10–H22", "length_ang": 1.049, "bond_order": 0.62}, {"atoms": "O11–H22", "length_ang": 1.473, "bond_order": 0.22}, {"atoms": "O13–H21", "length_ang": 1.233, "bond_order": 0.4}]}, {"point": "intermediate 2", "what": "an adduct", "molecules": "GeSiH₇O₈⁻ + H₃O⁺ + 2 H₂O", "free_energy_at_25_C_kJ_per_mol": {"ωB97M-V": 69.8, "PBE0-D3(BJ)": 66.9, "r²SCAN-D4": 58.3, "LC-ωPBE-D3(BJ)": 68.2, "ωB97M-V in C-PCM": 76.2}, "energy_without_thermal_terms_by_ωB97M-V_kJ_per_mol": 4.0, "centre": "Si6", "centre's_charge": 1.87, "centre's_neighbours": [{"atoms": "Si6–O5", "group": "O(Ge), which leaves", "length_ang": 1.804, "bond_order": 0.5, "charge": -0.96, "hydrogen_bonds_accepted": 1}, {"atoms": "Si6–O7", "group": "OH", "length_ang": 1.742, "bond_order": 0.6, "charge": -0.96, "hydrogen_bonds_accepted": 0, "angle_from_the_leaving_atom": 177}, {"atoms": "Si6–O8", "group": "OH", "length_ang": 1.683, "bond_order": 0.7, "charge": -0.93, "hydrogen_bonds_accepted": 0, "angle_from_the_leaving_atom": 90}, {"atoms": "Si6–O9", "group": "OH", "length_ang": 1.7, "bond_order": 0.65, "charge": -0.9, "hydrogen_bonds_accepted": 0, "angle_from_the_leaving_atom": 87}, {"atoms": "Si6–O12", "group": "OH", "length_ang": 1.708, "bond_order": 0.62, "charge": -0.84, "hydrogen_bonds_accepted": 1, "angle_from_the_leaving_atom": 88}]}, {"point": "saddle 3", "what": "Between the two ends of its descents, H20 moves from O10 to O5.", "unstable_mode_per_cm": "540i", "that_mode_mostly_changes": ["O10–H20", "O5–H20"], "free_energy_at_25_C_kJ_per_mol": {"ωB97M-V": 65.7, "PBE0-D3(BJ)": 63.7, "r²SCAN-D4": 54.9, "LC-ωPBE-D3(BJ)": 65.0, "ωB97M-V in C-PCM": 65.9}, "energy_without_thermal_terms_by_ωB97M-V_kJ_per_mol": 10.0, "note": "By ωB97M-V, with the thermal terms, it lies under a neighbouring minimum, and so is no barrier from that side.", "centre": "Si6", "centre's_charge": 1.88, "centre's_neighbours": [{"atoms": "Si6–O5", "group": "OH(Ge), which leaves", "length_ang": 1.856, "bond_order": 0.43, "charge": -0.86, "hydrogen_bonds_accepted": 0}, {"atoms": "Si6–O7", "group": "OH", "length_ang": 1.733, "bond_order": 0.62, "charge": -0.95, "hydrogen_bonds_accepted": 0, "angle_from_the_leaving_atom": 177}, {"atoms": "Si6–O8", "group": "OH", "length_ang": 1.687, "bond_order": 0.67, "charge": -0.88, "hydrogen_bonds_accepted": 1, "angle_from_the_leaving_atom": 87}, {"atoms": "Si6–O9", "group": "OH", "length_ang": 1.684, "bond_order": 0.67, "charge": -0.88, "hydrogen_bonds_accepted": 1, "angle_from_the_leaving_atom": 87}, {"atoms": "Si6–O12", "group": "OH", "length_ang": 1.69, "bond_order": 0.66, "charge": -0.88, "hydrogen_bonds_accepted": 0, "angle_from_the_leaving_atom": 83}], "other_changing_bonds": [{"atoms": "O5–H20", "length_ang": 1.197, "bond_order": 0.42}, {"atoms": "O10–H20", "length_ang": 1.216, "bond_order": 0.41}]}, {"point": "intermediate 3", "what": "an adduct", "molecules": "GeSiH₈O₈ + 3 H₂O", "free_energy_at_25_C_kJ_per_mol": {"ωB97M-V": 59.1, "PBE0-D3(BJ)": 63.0, "r²SCAN-D4": 55.2, "LC-ωPBE-D3(BJ)": 63.4, "ωB97M-V in C-PCM": 60.6}, "energy_without_thermal_terms_by_ωB97M-V_kJ_per_mol": -9.9, "centre": "Si6", "centre's_charge": 1.88, "centre's_neighbours": [{"atoms": "Si6–O5", "group": "OH(Ge), which leaves", "length_ang": 1.928, "bond_order": 0.36, "charge": -0.8, "hydrogen_bonds_accepted": 0}, {"atoms": "Si6–O7", "group": "OH", "length_ang": 1.72, "bond_order": 0.64, "charge": -0.95, "hydrogen_bonds_accepted": 0, "angle_from_the_leaving_atom": 177}, {"atoms": "Si6–O8", "group": "OH", "length_ang": 1.678, "bond_order": 0.68, "charge": -0.9, "hydrogen_bonds_accepted": 0, "angle_from_the_leaving_atom": 82}, {"atoms": "Si6–O9", "group": "OH", "length_ang": 1.671, "bond_order": 0.71, "charge": -0.92, "hydrogen_bonds_accepted": 0, "angle_from_the_leaving_atom": 85}, {"atoms": "Si6–O13", "group": "OH", "length_ang": 1.682, "bond_order": 0.67, "charge": -0.88, "hydrogen_bonds_accepted": 1, "angle_from_the_leaving_atom": 85}]}, {"point": "saddle 4", "what": "Between the two ends of its descents, Si6–O5 breaks.", "unstable_mode_per_cm": "135i", "that_mode_mostly_changes": ["O5–Si6"], "free_energy_at_25_C_kJ_per_mol": {"ωB97M-V": 57.7, "PBE0-D3(BJ)": 64.3, "r²SCAN-D4": 56.4, "LC-ωPBE-D3(BJ)": 65.4, "ωB97M-V in C-PCM": 57.7}, "energy_without_thermal_terms_by_ωB97M-V_kJ_per_mol": -3.0, "note": "By ωB97M-V, with the thermal terms, it lies under a neighbouring minimum, and so is no barrier from that side.", "centre": "Si6", "centre's_charge": 1.92, "centre's_neighbours": [{"atoms": "Si6–O5", "group": "OH(Ge), which leaves", "length_ang": 2.314, "bond_order": 0.18, "charge": -0.83, "hydrogen_bonds_accepted": 0}, {"atoms": "Si6–O7", "group": "OH", "length_ang": 1.676, "bond_order": 0.7, "charge": -0.93, "hydrogen_bonds_accepted": 0, "angle_from_the_leaving_atom": 177}, {"atoms": "Si6–O8", "group": "OH", "length_ang": 1.655, "bond_order": 0.71, "charge": -0.89, "hydrogen_bonds_accepted": 0, "angle_from_the_leaving_atom": 76}, {"atoms": "Si6–O9", "group": "OH", "length_ang": 1.65, "bond_order": 0.73, "charge": -0.91, "hydrogen_bonds_accepted": 0, "angle_from_the_leaving_atom": 79}, {"atoms": "Si6–O13", "group": "OH", "length_ang": 1.66, "bond_order": 0.7, "charge": -0.88, "hydrogen_bonds_accepted": 1, "angle_from_the_leaving_atom": 80}]}, {"point": "the products' complex", "molecules": "GeH₄O₄ + SiH₄O₄ + 3 H₂O", "free_energy_at_25_C_kJ_per_mol": {"ωB97M-V": 13.6, "PBE0-D3(BJ)": 6.9, "r²SCAN-D4": 4.5, "LC-ωPBE-D3(BJ)": 15.9, "ωB97M-V in C-PCM": 17.8}, "energy_without_thermal_terms_by_ωB97M-V_kJ_per_mol": -47.0, "centre": "Si6", "centre's_charge": 1.95, "centre's_neighbours": [{"atoms": "Si6–O5", "group": "OH(Ge), which leaves", "length_ang": 3.597, "bond_order": 0, "charge": -0.85, "hydrogen_bonds_accepted": 1}, {"atoms": "Si6–O7", "group": "OH", "length_ang": 1.629, "bond_order": 0.76, "charge": -0.94, "hydrogen_bonds_accepted": 0}, {"atoms": "Si6–O8", "group": "OH", "length_ang": 1.633, "bond_order": 0.76, "charge": -0.91, "hydrogen_bonds_accepted": 0}, {"atoms": "Si6–O9", "group": "OH", "length_ang": 1.627, "bond_order": 0.77, "charge": -0.94, "hydrogen_bonds_accepted": 0}, {"atoms": "Si6–O13", "group": "OH", "length_ang": 1.656, "bond_order": 0.7, "charge": -0.89, "hydrogen_bonds_accepted": 1}]}], "barrier": {"at_25_C_kJ_per_mol": {"ωB97M-V": 79.6, "PBE0-D3(BJ)": 75.1, "r²SCAN-D4": 65.8, "LC-ωPBE-D3(BJ)": 76.7, "ωB97M-V in C-PCM": 85.9}, "range_over_the_methods_kJ_per_mol": 20.1, "that_range_as_percent_of_ωB97M-V's_barrier": 25, "by_ωB97M-V_it_runs": "from the separate reactants to saddle 2", "its_parts_by_ωB97M-V_kJ_per_mol": {"energy_in_a_vacuum": -9.2, "the_continuum": 22.8, "zero_point_energy": 8.6, "thermal_enthalpy": -9.3, "minus_T_times_entropy": 66.7}, "the_same_rise_by_the_structures'_B3LYP-D4_kJ_per_mol": 76.0}, "rates": [{"celsius": 25, "barrier_by_ωB97M-V_kJ_per_mol": 79.6, "log10_of_the_rate_per_second_in_pure_water": {"ωB97M-V": -1.2, "PBE0-D3(BJ)": -0.4, "r²SCAN-D4": 1.3, "LC-ωPBE-D3(BJ)": -0.6, "ωB97M-V in C-PCM": -2.3}}, {"celsius": 80, "barrier_by_ωB97M-V_kJ_per_mol": 92.0, "log10_of_the_rate_per_second_in_pure_water": {"ωB97M-V": -0.7, "PBE0-D3(BJ)": 0.5, "r²SCAN-D4": 2.1, "LC-ωPBE-D3(BJ)": -0.3, "ωB97M-V in C-PCM": -1.7}}, {"celsius": 160, "barrier_by_ωB97M-V_kJ_per_mol": 110.3, "log10_of_the_rate_per_second_in_pure_water": {"ωB97M-V": -0.3, "PBE0-D3(BJ)": 0.7, "r²SCAN-D4": 1.9, "LC-ωPBE-D3(BJ)": 0.0, "ωB97M-V in C-PCM": -1.1}}], "another_path": {"mechanism": "associative: the centre takes a new group, and the bond breaks afterwards", "points": ["the reactants' complex", {"point": "saddle 5", "what": "Between the two ends of its descents, Si6–O11 forms, H21 moves from O10 to O13 and H22 moves from O11 to O10.", "unstable_mode_per_cm": "562i", "that_mode_mostly_changes": ["O13–H21", "O10–H21"], "free_energy_at_25_C_kJ_per_mol": {"ωB97M-V": 81.3, "PBE0-D3(BJ)": 73.2, "r²SCAN-D4": 62.4, "LC-ωPBE-D3(BJ)": 78.7, "ωB97M-V in C-PCM": 89.4}, "energy_without_thermal_terms_by_ωB97M-V_kJ_per_mol": 15.3, "centre": "Si6", "centre's_charge": 1.86, "centre's_neighbours": [{"atoms": "Si6–O5", "group": "O(Ge), which leaves", "length_ang": 1.692, "bond_order": 0.64, "charge": -0.98, "hydrogen_bonds_accepted": 0}, {"atoms": "Si6–O7", "group": "OH", "length_ang": 1.758, "bond_order": 0.56, "charge": -0.91, "hydrogen_bonds_accepted": 1, "angle_from_the_leaving_atom": 91}, {"atoms": "Si6–O8", "group": "OH", "length_ang": 1.699, "bond_order": 0.65, "charge": -0.89, "hydrogen_bonds_accepted": 1, "angle_from_the_leaving_atom": 120}, {"atoms": "Si6–O9", "group": "OH", "length_ang": 1.683, "bond_order": 0.7, "charge": -0.92, "hydrogen_bonds_accepted": 0, "angle_from_the_leaving_atom": 119}, {"atoms": "Si6–O11", "group": "OH", "length_ang": 1.816, "bond_order": 0.51, "charge": -0.87, "hydrogen_bonds_accepted": 1, "angle_from_the_leaving_atom": 89}], "other_changing_bonds": [{"atoms": "O10–H21", "length_ang": 1.178, "bond_order": 0.45}, {"atoms": "O10–H22", "length_ang": 1.048, "bond_order": 0.62}, {"atoms": "O11–H22", "length_ang": 1.477, "bond_order": 0.22}, {"atoms": "O13–H21", "length_ang": 1.243, "bond_order": 0.39}]}, "intermediate 2", "saddle 3", "intermediate 3", "saddle 4", "the products' complex"], "barrier_at_25_C_kJ_per_mol": {"ωB97M-V": 81.3, "PBE0-D3(BJ)": 77.0, "r²SCAN-D4": 67.6, "LC-ωPBE-D3(BJ)": 78.7, "ωB97M-V in C-PCM": 89.4}}, "net_reaction": {"about": "That bond's reaction with the neutral reagent, between separate molecules in the continuum with no explicit water, each at 1 mol/L but for water, which is pure. Against eight measured equilibria, ωB97M-V's net reactions are 28 kJ/mol (109%) too favourable for the four in which HF replaces a borate's OH, and 6 (47%) off on average for the rest.", "smiles": "O + O[Si](O)(O)[O][Ge]([OH])([OH])[OH] >> O[Si](O)(O)O + [OH][Ge]([OH])([OH])[OH]", "free_energy_at_25_C_kJ_per_mol": {"ωB97M-V": -4.6, "PBE0-D3(BJ)": -4.3, "r²SCAN-D4": -5.4, "LC-ωPBE-D3(BJ)": -3.3, "CCSD(T)": -4.2, "ωB97M-V in C-PCM": 0.0}, "energy_without_thermal_terms_by_ωB97M-V_kJ_per_mol": 15.2}, "other_saddles_or_held_points": {"about": "These are the structures' own B3LYP-D4 energies, with no thermal terms, above the reactants' complex. None is on the paths above.", "list": [{"between": ["the products' complex", "intermediate 2"], "is_a_saddle": true, "energy_kJ_per_mol": 89.8, "changing_bonds_ang": ["O–Si 1.89", "O–H 1.21", "O–H 1.21"]}, {"between": ["the products' complex", "intermediate 1"], "is_a_saddle": true, "energy_kJ_per_mol": 112.4, "changing_bonds_ang": ["O–Si 1.84", "O–H 1.57", "O–H 1.21", "O–H 1.02", "O–H 1.21", "O–H 1.02", "O–H 1.57"]}]}, "starts_in_the_search": 9955, "series": ["Si(OH)₃ bound to a glass's dopant through O, in which what changes is the group that leaves", "Si(OH)₃–OGe(OH)₃ with each etchant"], "structures_ang": {"the separate cluster": ["O -1.145 -2.128 1.413", "Si -1.057 -1.070 0.176", "O -1.790 -1.889 -1.027", "O -1.764 0.378 0.505", "O 0.479 -0.674 -0.190", "Ge 1.446 0.813 -0.302", "O 2.186 0.956 -1.899", "O 0.400 2.188 0.100", "O 2.875 0.705 0.730", "H -0.761 -1.883 2.269", "H -1.854 -1.479 -1.903", "H -2.700 0.430 0.749", "H 1.532 1.091 -2.604", "H -0.502 1.864 0.307", "H 2.654 0.698 1.676"], "the reactants' complex": ["O -1.467 0.661 0.341", "Ge -0.416 -0.319 1.402", "O 0.186 0.565 2.803", "O -1.327 -1.668 2.057", "O 0.961 -0.887 0.433", "Si 1.488 -0.914 -1.116", "O 1.809 0.607 -1.618", "O 0.447 -1.708 -2.088", "O 2.858 -1.802 -1.238", "O 1.464 2.864 1.959", "O -2.161 -1.050 -1.689", "O 0.294 2.566 -0.499", "O -2.308 -3.182 0.051", "H -0.962 1.435 -0.021", "H 0.665 1.391 2.544", "H -1.680 -2.266 1.340", "H 1.273 1.356 -1.253", "H -0.513 -1.478 -2.034", "H 3.676 -1.437 -0.870", "H 1.271 3.656 2.487", "H 2.433 2.800 1.945", "H -2.776 -0.743 -2.371", "H -2.062 -0.314 -1.036", "H 0.728 2.821 0.350", "H 0.101 3.390 -0.972", "H -1.658 -3.840 -0.241", "H -2.324 -2.504 -0.664"], "saddle 1": ["O -1.663 -1.477 -0.840", "Ge -1.702 -0.034 0.177", "O -2.918 1.066 -0.469", "O -2.066 -0.415 1.882", "O -0.160 0.801 0.291", "Si 1.315 0.843 -0.413", "O 1.702 -0.315 -1.530", "O 2.530 1.425 0.544", "O 1.013 2.180 -1.421", "O 1.735 -0.951 0.899", "O 0.337 -0.756 3.266", "O -1.579 2.813 -2.042", "O 0.400 -3.150 -0.180", "H -0.946 -2.111 -0.585", "H -2.487 1.726 -1.081", "H -2.763 -1.083 1.990", "H 1.575 -0.031 -2.448", "H 2.704 2.370 0.416", "H 1.721 2.467 -2.016", "H 1.316 -1.754 0.516", "H 1.300 -0.842 1.780", "H -0.557 -0.627 2.875", "H 0.510 0.055 3.766", "H -0.627 2.599 -1.872", "H -1.710 2.645 -2.988", "H 0.818 -3.569 -0.949", "H 0.200 -3.878 0.431"], "intermediate 1": ["O -1.727 -1.505 -0.782", "Ge -1.745 -0.030 0.194", "O -2.958 1.058 -0.481", "O -2.101 -0.374 1.912", "O -0.210 0.806 0.277", "Si 1.316 0.750 -0.349", "O 1.694 -0.332 -1.562", "O 2.510 1.413 0.604", "O 1.044 2.129 -1.364", "O 1.653 -0.859 0.795", "O 0.379 -0.772 3.154", "O -1.520 2.761 -2.032", "O 0.437 -3.095 -0.176", "H -0.987 -2.116 -0.544", "H -2.504 1.710 -1.086", "H -2.802 -1.034 2.039", "H 1.581 0.032 -2.451", "H 2.648 2.356 0.434", "H 1.770 2.399 -1.943", "H 1.275 -1.693 0.417", "H 1.249 -0.782 1.706", "H -0.540 -0.628 2.834", "H 0.582 0.005 3.697", "H -0.574 2.533 -1.832", "H -1.626 2.590 -2.979", "H 0.842 -3.517 -0.951", "H 0.315 -3.807 0.471"], "saddle 2": ["O -1.699 -1.581 -1.290", "Ge -1.993 -0.583 0.148", "O -3.705 -0.109 0.113", "O -1.629 -1.489 1.646", "O -0.889 0.773 0.208", "Si 0.203 1.436 -0.901", "O -0.657 0.675 -2.253", "O -0.109 2.996 -1.451", "O 1.598 0.566 -1.335", "O 1.862 0.493 2.225", "O 1.149 2.140 0.454", "O 1.223 -2.123 -0.893", "O 1.070 -1.740 1.730", "H -1.316 -0.926 -1.935", "H -3.981 0.354 0.922", "H -2.210 -2.254 1.793", "H -0.157 0.674 -3.080", "H -0.693 3.007 -2.223", "H 2.382 0.806 -0.819", "H 2.833 0.495 2.254", "H 1.485 -0.602 1.962", "H 1.570 1.184 1.493", "H 0.700 2.876 0.894", "H 1.197 -1.929 0.749", "H 0.275 -2.236 -1.098", "H 1.406 -1.187 -1.153", "H 0.085 -1.720 1.840"], "intermediate 2": ["O 1.771 2.302 0.573", "Ge 1.465 0.901 -0.481", "O 2.295 -0.460 0.354", "O 2.326 1.403 -1.954", "O -0.262 0.653 -0.652", "Si -0.932 -0.775 -1.526", "O -1.586 -2.195 -2.295", "O -1.987 0.234 -2.362", "O 0.649 -1.043 -2.089", "O -1.651 1.919 1.255", "O 1.285 -0.681 2.893", "O -1.359 -1.434 -0.008", "O -1.192 -0.396 2.281", "H 1.284 2.242 1.410", "H 2.149 -1.292 -0.127", "H 2.156 0.758 -2.660", "H -1.753 -2.089 -3.241", "H -1.834 1.170 -2.172", "H 0.775 -1.867 -2.580", "H -1.156 1.575 0.461", "H -1.142 2.682 1.569", "H -1.374 0.581 2.053", "H 1.733 -0.618 2.013", "H -1.849 -2.267 -0.071", "H 1.658 0.038 3.427", "H -1.257 -0.868 1.355", "H -0.211 -0.472 2.576"], "saddle 3": ["O 3.076 -1.286 0.817", "Ge 2.318 0.205 0.209", "O 3.034 0.839 -1.291", "O 2.659 1.434 1.447", "O 0.538 0.166 0.201", "Si -0.361 -1.035 -0.893", "O -1.150 -2.221 -1.878", "O -1.156 0.295 -1.560", "O -0.986 -1.726 0.509", "O -0.685 1.636 1.672", "O -2.033 -0.413 2.672", "O 1.201 -1.392 -1.433", "O -2.048 2.595 -0.389", "H 2.886 -2.030 0.222", "H 2.788 0.268 -2.039", "H 3.610 1.571 1.585", "H -0.971 -2.171 -2.827", "H -1.829 0.035 -2.206", "H -1.549 -2.491 0.319", "H -0.042 0.904 0.944", "H -1.287 0.995 2.151", "H -1.259 2.132 1.020", "H -1.706 -0.948 1.906", "H 1.307 -2.152 -2.022", "H -2.997 -0.390 2.574", "H -1.714 1.812 -0.894", "H -1.643 3.368 -0.813"], "intermediate 3": ["O -0.064 2.957 -0.110", "Ge 1.014 1.565 -0.268", "O 2.179 2.030 -1.507", "O 1.821 1.155 1.250", "O -0.018 0.181 -0.817", "Si 0.596 -1.628 -1.077", "O 1.167 -3.244 -1.220", "O 2.085 -0.860 -1.173", "O -0.396 -1.603 -2.420", "O -0.245 -0.158 2.468", "O -1.881 1.914 1.724", "O -2.553 0.559 -0.537", "O -0.108 -1.931 0.420", "H -0.752 2.768 0.572", "H 2.645 1.229 -1.810", "H 1.182 0.692 1.849", "H 1.671 -3.449 -2.020", "H 2.853 -1.448 -1.140", "H -0.477 -2.468 -2.848", "H -1.356 1.185 2.138", "H -0.256 -0.863 1.770", "H -2.516 1.111 0.282", "H -2.413 2.309 2.430", "H -2.914 1.141 -1.225", "H -1.026 0.327 -0.752", "H -0.014 -2.853 0.703", "H -0.226 -0.616 3.321"], "saddle 4": ["O -0.028 3.064 -0.056", "Ge 0.952 1.602 -0.288", "O 2.162 2.068 -1.492", "O 1.777 1.138 1.213", "O -0.093 0.293 -0.898", "Si 0.710 -1.864 -1.129", "O 1.312 -3.427 -1.204", "O 2.065 -0.917 -1.219", "O -0.276 -1.744 -2.447", "O -0.309 -0.196 2.406", "O -1.849 1.996 1.786", "O -2.699 0.683 -0.462", "O -0.047 -1.988 0.343", "H -0.718 2.881 0.624", "H 2.613 1.270 -1.816", "H 1.142 0.666 1.805", "H 1.832 -3.670 -1.983", "H 2.903 -1.380 -1.071", "H -0.424 -2.585 -2.906", "H -1.350 1.224 2.150", "H -0.293 -0.873 1.685", "H -2.586 1.228 0.353", "H -2.344 2.378 2.526", "H -3.083 1.284 -1.119", "H -1.075 0.434 -0.768", "H 0.002 -2.878 0.728", "H -0.296 -0.687 3.240"], "the products' complex": ["O -0.466 3.043 0.182", "Ge 0.563 1.917 -0.718", "O 1.580 2.795 -1.867", "O 1.637 1.006 0.378", "O -0.394 0.829 -1.746", "Si 1.182 -2.301 -0.934", "O 2.477 -1.466 -0.405", "O 1.643 -3.795 -1.404", "O 0.478 -1.669 -2.258", "O 0.154 -0.325 2.217", "O -1.935 1.359 1.783", "O -2.729 0.244 -0.595", "O 0.130 -2.344 0.344", "H -1.041 2.554 0.824", "H 2.285 3.303 -1.434", "H 1.140 0.629 1.153", "H 2.304 -0.529 -0.135", "H 2.052 -4.388 -0.756", "H 0.157 -0.735 -2.162", "H -1.238 0.728 2.091", "H 0.508 -0.612 3.072", "H -3.478 0.729 -0.974", "H -2.477 1.575 2.557", "H -2.587 0.642 0.298", "H -1.295 0.633 -1.351", "H -0.762 -2.693 0.193", "H 0.114 -1.131 1.647"], "saddle 5": ["O -1.806 -1.505 -1.329", "Ge -2.019 -0.640 0.208", "O -3.740 -0.220 0.333", "O -1.520 -1.659 1.590", "O -0.946 0.740 0.312", "Si 0.063 1.504 -0.811", "O -0.883 0.852 -2.142", "O 1.443 0.708 -1.402", "O -0.293 3.078 -1.285", "O 2.064 0.269 2.016", "O 1.089 2.093 0.567", "O 1.141 -2.027 -1.231", "O 1.184 -1.906 1.422", "H -1.484 -0.789 -1.942", "H -3.969 0.163 1.196", "H -2.084 -2.438 1.726", "H -0.527 1.059 -3.016", "H 2.254 0.904 -0.912", "H 0.176 3.758 -0.782", "H 3.028 0.270 1.895", "H 1.640 -0.787 1.710", "H 1.671 1.027 1.408", "H 0.606 2.644 1.200", "H 1.231 -2.005 0.421", "H 1.289 -1.064 -1.397", "H 0.181 -2.137 -1.368", "H 0.211 -1.893 1.613"]}, "run_times": ["search by a learned potential (OrbMol-v2) plus a model of solvation (27 atoms): 759 s on 32 vCPUs (AMD EPYC).", "convergence of saddles, with the descents to their ends, by B3LYP-D4 in C-PCM water, in PySCF, 7 runs (27 atoms): 507 to 807 s each on 16 vCPUs (AMD EPYC, Intel Xeon).", "relaxation of the lowest candidates by B3LYP-D4 in C-PCM water, in PySCF, 5 runs (27 atoms): 373 to 550 s each on 16 vCPUs (AMD EPYC, Intel Xeon).", "vibrations by B3LYP-D4 in C-PCM water, in PySCF, 10 runs (27 atoms): 614 to 1,152 s each on 32 vCPUs (AMD EPYC, Intel Xeon).", "search by a learned potential (OrbMol-v2) plus a model of solvation, 2 runs (12 to 15 atoms): 124 to 287 s each on 16 vCPUs (AMD EPYC).", "relaxation of the lowest candidates by B3LYP-D4 in C-PCM water, in PySCF (15 atoms): 271 s on 8 vCPUs (AMD EPYC).", "vibrations by B3LYP-D4 in C-PCM water, in PySCF (15 atoms): 193 s on 16 vCPUs (AMD EPYC).", "relaxation of the lowest candidates by B3LYP-D4 in C-PCM water, in PySCF, 4 runs (3 to 12 atoms): 17 to 133 s each on 4 vCPUs (AMD EPYC, Intel Xeon).", "vibrations by B3LYP-D4 in C-PCM water, in PySCF, 4 runs (3 to 12 atoms): 7 to 235 s each on 4 vCPUs (AMD EPYC, Intel Xeon).", "search by a learned potential (OrbMol-v2) plus a model of solvation, 3 runs (3 to 9 atoms): 10 to 208 s each on 4 vCPUs (AMD EPYC, Intel Xeon).", "def2-TZVPD single points in PySCF, in four functionals in SMD water, and in ωB97M-V also in C-PCM and a vacuum, 10 runs (27 atoms): 535 to 870 s each on 8 vCPUs (AMD EPYC, Intel Xeon).", "def2-TZVPD single points in PySCF, in four functionals in SMD water, and in ωB97M-V also in C-PCM and a vacuum, 5 runs (3 to 15 atoms): 18 to 352 s each on 4 vCPUs (AMD EPYC, Intel Xeon)."]}